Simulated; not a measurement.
{"material": "amorphous Zr₈₇Ti₁₃ oxide", "nominal_atomic_percent": {"O": 66.67, "Ti": 4.33, "Zr": 29.0}, "how_its_cells_were_made": "The learned potential PET-MAD-S 1.6 cooled 6 melts of about 100 atoms (starting temperature 3500 to 4000 K) at 78 to 240 K/ps, with its pressure corrected to DFT's, to 45% of their starting temperature, and then to 300 K in a few ps. VASP, in r²SCAN+rVV10 without spin, then relaxed each glass's atoms and volume at 0 K. Springs kept the hot anions from pairing. So fast a quench leaves more disorder than a real glass has, and the composition may really crystallise or unmix.", "cell": "Number 6 of 6. One cell's values scatter about the glass's.", "atoms_in_the_cell": {"O": 66, "Ti": 4, "Zr": 29}, "structure": {"method": "A learned potential's quench, last relaxed in r²SCAN+rVV10 by our DFT code.", "cubic_cell_side_angstrom": 10.711, "positions_angstrom": {"O": [[7.05, 6.94, 7.39], [2.87, 8.31, 10.26], [8.89, 10.65, 7.22], [7.05, 8.04, 0.3], [3.51, 0.26, 8.48], [6.13, 2.38, 8.21], [9.86, 9.27, 5.4], [6.46, 3.02, 0.27], [9.21, 3.88, 2.3], [5.05, 4.63, 7.29], [9.48, 5.81, 10.09], [3.77, 3.76, 9.51], [10.02, 1.28, 1.65], [1.17, 4.62, 10.31], [3.79, 1.42, 0.65], [2.27, 1.82, 3.53], [8.2, 8.7, 3.39], [8.94, 8.35, 8.86], [5.76, 8.55, 3.26], [1.92, 4.83, 5.85], [9.1, 6.88, 6.03], [9.55, 3.34, 10.6], [1.66, 8.65, 7.11], [0.05, 8.63, 2.81], [5.64, 6.12, 1.56], [5.41, 6.08, 9.55], [0.4, 7.76, 10.54], [1.63, 1.67, 10.15], [4.36, 5.86, 4.25], [5.59, 0.86, 5.87], [7.0, 0.6, 1.54], [3.09, 6.34, 8.11], [4.47, 8.13, 5.99], [3.64, 7.6, 1.81], [1.33, 3.28, 8.05], [9.2, 9.62, 0.56], [8.38, 1.01, 10.17], [4.93, 0.57, 3.4], [0.22, 0.27, 3.82], [4.94, 8.48, 8.58], [0.47, 6.06, 7.91], [10.1, 1.85, 8.52], [7.83, 4.36, 8.49], [7.38, 5.66, 3.48], [6.91, 3.02, 2.92], [6.66, 10.52, 8.6], [4.86, 3.15, 4.58], [1.02, 10.26, 9.07], [10.07, 5.29, 4.3], [1.09, 3.4, 1.84], [3.35, 2.39, 6.73], [2.42, 8.86, 3.66], [8.28, 0.5, 3.95], [3.23, 10.42, 5.8], [4.22, 3.63, 1.83], [0.82, 7.26, 5.06], [10.21, 2.61, 4.48], [9.13, 6.77, 1.74], [6.76, 9.33, 5.98], [7.14, 4.57, 5.67], [9.71, 4.45, 6.75], [8.02, 2.2, 6.12], [1.06, 6.29, 2.1], [5.01, 9.75, 0.23], [0.82, 0.63, 6.27], [1.39, 10.18, 0.96]], "Ti": [[9.29, 7.58, 10.47], [8.07, 5.42, 7.0], [0.57, 2.06, 3.06], [0.39, 5.68, 6.02]], "Zr": [[4.05, 7.75, 3.92], [1.3, 9.38, 5.3], [8.59, 3.91, 4.25], [10.53, 0.54, 10.32], [3.63, 1.46, 4.89], [4.84, 7.62, 0.08], [1.68, 8.13, 1.58], [5.3, 1.8, 1.86], [10.53, 5.05, 1.18], [6.55, 10.22, 4.21], [5.01, 6.83, 7.48], [5.97, 2.93, 6.26], [2.99, 10.48, 10.41], [8.0, 1.42, 8.19], [7.19, 7.21, 2.26], [2.93, 4.33, 7.52], [4.84, 9.98, 7.16], [2.6, 3.24, 0.42], [1.55, 7.62, 8.72], [7.04, 10.07, 10.54], [5.8, 4.08, 9.4], [9.51, 10.14, 2.56], [9.81, 7.29, 3.97], [8.25, 2.5, 1.14], [9.63, 0.82, 5.51], [5.44, 4.69, 3.12], [8.42, 8.62, 6.92], [1.72, 1.28, 7.9], [10.32, 4.13, 8.87]]}}, "density": {"method": "The volume that VASP's r²SCAN+rVV10 gave after the learned potential's quench.", "known_error": "It was 4% from the measured density (root mean square) in 45 oxide glasses and dense films.", "g_per_cm3": 5.26}, "thermal_conductivity": {"method": "Calculated by the harmonic theory of Allen and Feldman, in r²SCAN+rVV10 without spin, by our plane-wave PAW DFT code. That relaxed the cell's atoms again at its volume, to 0.003 eV/Å, and found its force constants by perturbation theory, at 500 eV and Γ. They were interpolated to 4×4×4 wavevectors, with the long-ranged forces of the Born charges. A mode's diffusivity sums its couplings to the others by the heat flux, and we gave that sum's delta function a Gaussian's standard deviation of 1.1 meV, which is four spacings of the lower half of the modes. The modes have Bose–Einstein statistics, and the structure is frozen at every temperature. Anharmonicity, the long free paths of sound waves, any electrons' heat and a film's interfaces are left out.", "known_error": "It usually reads low, and it failed its check on films. For about 55 bulk oxide glasses at room temperature, it gave a median 0.8 of the measured value, and 0.65 to 1.1 for eight in ten. About a quarter of those were measured as diffusivities, which we multiplied by our own heat capacities. For 19 oxide and nitride films the median was 0.8 too, but that range was 0.5 to 1.6, and it predicted the changes between one laboratory's films no better than assuming none. In–Zn and In–Ga–Zn oxides read 0.45 to 0.75, and no oxide of Hf or Zr could be checked. Other temperatures are nearly unchecked, and the cold values can be much lower still, as Si₃N₄'s was at 100 K.", "at_300_k_w_per_m_k": 1.04, "along_x_y_and_z_at_300_k_w_per_m_k": [1.08, 1.06, 0.992], "by_temperature_w_per_m_k": {"100 K": 0.505, "150 K": 0.718, "200 K": 0.867, "250 K": 0.97, "300 K": 1.04, "400 K": 1.13, "500 K": 1.18, "600 K": 1.21}}, "dielectric_response": {"method": "Perturbation theory in r²SCAN+rVV10 by our DFT code, on a shifted 2×2×2 mesh, with the ions' part from the harmonic modes at Γ. One soft mode can dominate that part in a cell.", "known_error": "These weren't themselves checked against measurements. In 356 oxide cells both constants were a median 2% above those of a method in VASP, whose static constant erred by about 25% against measured oxides. That one was 1.6 to 1.8 times too high for five of nine films with much La or Zr, and only 0.4 to 0.6 of the four highest measured constants, those of Nb₂O₅, SrTa₂O₆, LaLuO₃ and a bismuth borate.", "electronic_dielectric_constant": 4.8, "static_dielectric_constant": 25.4, "mean_born_charges_e": {"O": -2.6, "Ti": 4.78, "Zr": 5.26}}, "notes_on_the_results": {"remarks": ["1 of the 6 melts showed Bragg peaks at first, and ended amorphous only when cooled again, faster."]}, "run_times": ["r²SCAN+rVV10 relaxation, perturbation theory with a field and Allen–Feldman sums in our DFT code (99 atoms): 642 s on 16 vCPUs (AMD EPYC)."]}